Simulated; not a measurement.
{"formula": "Cr2RuPt9", "space_group": "P4/mmm", "property": "magnetic moments under pressure", "method": {"name": "r²SCAN, from cells of slightly less and more volume with the shape and atoms relaxed, at 0 K", "program": "dft", "known_error": "In our tests of r²SCAN on three strongly magnetic metals, the net moment's fall with pressure was within 12% of the measured one in two of them, but three times too small in YFe₂, and in 29 crystals whose d ln m/d ln V was 1 or more, another meta-GGA found no magnetic order in half, and typically differed by a factor of two in the rest."}, "notes": ["The values leave out spin–orbit coupling.", "The remaining notes are on the crystal's structure and ground state.", "r²SCAN puts the magnetic metals Cr, Fe and Co too low in energy beside many of their compounds, so one that has been made can seem unstable, most of all where that element is among its competing phases.", "The magnetic orders were compared without spin–orbit coupling, which is strong on Ru, and can change which is lowest.", "r²SCAN can give a metal moments that are too large, or that the real one lacks, and can choose the wrong order."], "structure": {"cell": {"a": 3.907, "c": 11.742}, "sites": [["Cr", "2g", 0, 0, 0.3357], ["Ru", "1a", 0, 0, 0], ["Pt", "1c", 0.5, 0.5, 0], ["Pt", "2e", 0, 0.5, 0.5], ["Pt", "2h", 0.5, 0.5, 0.3335], ["Pt", "4i", 0, 0.5, 0.1679]], "relaxed_in": "r²SCAN", "starting_structure": "a calculated one from the Alexandria database"}, "values": {"log_moment_slope_with_log_volume": 1.54, "hydrostatic_bulk_modulus_GPa": 236}, "ground_state": {"method": "r²SCAN", "program": "dft", "energy_above_hull_meV_per_atom": 35, "magnetic_order": "ferrimagnetic"}, "notes_on_the_results": {"notes": ["With 2% less and more volume (steps of 0.02 in ln V), and the shape and atoms relaxed, in the same magnetic order, the pressure changes by +4.98 and −4.47 GPa, which is a bulk modulus of 236 GPa. Each 1% of volume changes a by 0.34% and c by 0.33%.", "The integral of the spin density's size, which is 0.92 μB per atom, changes by −3.14% when squeezed and by +3.02% when stretched, so d ln m/d ln V is 1.54. The net moment changes by +0.129 and −0.109 μB per formula unit."]}, "run_times": {"this_property": ["r²SCAN relaxation in a fixed cell, 5 runs (12 atoms, 486 k-points, spin-polarised): from 8 s (1 step) to 57 s (4 steps) on 16 vCPUs, summing to 2.5 min."]}}